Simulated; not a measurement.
{"formula": "Ba3SrFe2O9", "space_group": "P-3m1", "property": "relaxed structure and formation energy", "method": {"name": "r²SCAN+U (U = 2.5 eV on Fe)", "program": "dft", "known_error": "On oxides and halides with a U in our tests, it missed measured formation enthalpies by 0.03 eV per atom and volumes by 1% on average. Its competing phases and elements may have used any of our builds. Put on one zero, their energies agreed within 0.13 meV per atom in nine of ten, but about one magnetic run in fifty ended in another state."}, "notes": ["A learned potential took the relaxation's first steps, and DFT finished it. No distortion of lower symmetry was looked for, except any that an order of spins or orbitals brings, so the crystal may be unstable against one.", "The hull is built from a list of measured and predicted phases of these elements, in the same method. Most of those were relaxed by a learned potential and then loosely by DFT, which in a few left the potential's cell as it was.", "The energies of the metals with a U, and of O₂, F₂ and Cl₂, each have a shift that is fitted to measured formation enthalpies.", "A label such as Ba1 counts that element's sites, in the structure's order.", "The formation energy is relative to bcc Ba, fcc Sr (ferromagnetic in r²SCAN, unlike the real metal; the moments lower that metal by about 8 meV per Sr atom), Fe's fitted energy and O₂'s fitted energy.", "Our list of phases has no other structure of this formula, so none was compared.", "Its gap is called direct or indirect in the zone of the magnetic cell, which is twice as large as the crystal's primitive cell and folds its bands.", "In our tests on oxides, the gap in r²SCAN with a U missed measured ones by 0.5 eV on average, and was about as often too wide as too narrow.", "r²SCAN+U can choose the wrong magnetic order, or give one to a crystal that really has none."], "values": {"formation_energy_eV_per_atom": -2.242, "energy_above_hull_meV_per_atom": 86, "band_gap_eV": 0.53, "gap_is_direct": false, "least_direct_gap_eV": 0.69, "density_g_per_cm3": 5.99, "volume_Å3_per_atom": 13.96, "magnetic_order": "antiferromagnetic", "kind_of_order_is_decided_in_this_method": true, "net_moment_μB_per_formula_unit": 0.0, "dimensions_of_bonding": 3, "is_polar": false, "nearest_neighbours_Å": {"Fe–O": 1.79, "Sr–O": 2.36, "Ba–O": 2.76}, "neighbours": {"Ba1": "12 O (6 at 2.84 and 6 at 2.87 Å) [BaO₁₂ cuboctahedron]", "Ba2": "12 O (3 at 2.76, 6 at 2.88 and 3 at 3.31 Å) [distorted BaO₁₂ cuboctahedron]", "Sr": "6 O at 2.36 Å [SrO₆ octahedron, angles 84 to 96°]", "Fe": "6 O (3 at 1.79 and 3 at 2.03 Å) [FeO₆ octahedron, uneven bonds]", "O1": "2 Fe at 2.03 Å (180° apart) and 4 Ba (2 at 2.76 and 2 at 2.87 Å)", "O2": "1 Fe at 1.79 Å, 1 Sr at 2.36 Å and 4 Ba (1 at 2.84, 2 at 2.88 and 1 at 3.31 Å)"}, "shortest_distances_of_other_pairs_Å": {"Ba–Fe": 3.38, "Ba–Sr": 3.62, "Ba–Ba": 3.98}, "lowest_mixture_of_other_formulas": [{"formula": "BaFeO3", "space_group": "R3m", "share_of_atoms": 0.333, "formation_energy_eV_per_atom": -2.208}, {"formula": "Sr2FeO4", "space_group": "I4/mmm", "share_of_atoms": 0.233, "formation_energy_eV_per_atom": -2.517, "structure_is_from": "the Materials Project"}, {"formula": "Ba2FeO4", "space_group": "I4/mmm", "share_of_atoms": 0.233, "formation_energy_eV_per_atom": -2.434, "structure_is_by_analogy": true}, {"formula": "BaO2", "space_group": "I4/mmm", "share_of_atoms": 0.2, "formation_energy_eV_per_atom": -2.186, "structure_is_from": "the Materials Project"}], "energy_above_that_mixture_meV_per_atom": 86}, "structure": {"cell": {"a": 5.74, "c": 7.339}, "sites": [["Ba", "1a", 0, 0, 0], ["Ba", "2d", "1/3", "2/3", 0.301], ["Sr", "1b", 0, 0, 0.5], ["Fe", "2d", "1/3", "2/3", 0.8399], ["O", "3e", 0.5, 0, 0], ["O", "6i", 0.1839, 0.8161, 0.7034]], "relaxed_in": "r²SCAN+U (U = 2.5 eV on Fe)", "before_relaxation": {"source": "a calculated one from the Alexandria database", "space_group": "P-3m1", "cell": {"a": 5.848, "c": 7.513}, "sites": [["Ba", "1a", 0, 0, 0], ["Ba", "2d", "1/3", "2/3", 0.3009], ["Sr", "1b", 0, 0, 0.5], ["Fe", "2d", "1/3", "2/3", 0.841], ["O", "3e", 0.5, 0, 0], ["O", "6i", 0.1808, 0.8192, 0.7029]]}}, "notes_on_the_results": {"notes": ["Through its 12 O, Ba1 shares faces with 6 Ba, 2 Sr and 6 Fe, and corners with 12 Ba. Through its 12 O, Ba2 shares faces with 6 Ba, 3 Sr and 5 Fe, and corners with 12 Ba. Through its 6 O, Sr shares faces with 8 Ba, and corners with 6 Fe. Through its 6 O, Fe shares faces with 8 Ba, and corners with 3 Sr and 3 Fe (Fe–O–Fe 180°).", "The Ba₂FeO₄ in the mixture lies 25 meV per atom below a measured form, which is in space group P2_1/c (COD 4318033).", "Occupations of the d shells' natural orbitals, out of 1 for each spin, with U = 2.5 eV on Fe: Fe, majority 0.99 × 3, 0.72 × 2 and minority 0.40 × 2, 0.22 × 2, 0.21."]}, "run_times": {"relaxation_and_ground_state": ["The learned potential PET-OMat, first guess at the structure, which DFT may not use (15 atoms): 11 s on 4 vCPUs (AMD EPYC).", "r²SCAN+U single point, 14 runs (15 atoms): from 12 s (48 k-points, spin-polarised) to 36 s (144 k-points, spin-polarised, light settings) on 4 vCPUs (AMD EPYC), summing to 5.5 min.", "r²SCAN+U single point, 13 runs (spin-polarised): from 9 s (30 atoms, 50 k-points, light settings) to 39 s (60 atoms, 48 k-points, light settings) on 16 vCPUs (AMD EPYC), summing to 3.6 min.", "r²SCAN+U search for the lowest filling of the orbitals (15 atoms, 18 k-points, spin-polarised, light settings): 9 s on 4 vCPUs (AMD EPYC).", "r²SCAN+U relaxation (15 atoms, 100 k-points, spin-polarised, 6 steps): 16 s on 16 vCPUs (AMD EPYC).", "r²SCAN+U single point with band energies, 3 runs (30 atoms, 144 k-points, spin-polarised): from 17 s (bands at 11 k-points) to 37 s (bands at 58 k-points) on 16 vCPUs (AMD EPYC), summing to 76 s.", "Together these used 1.8 vCPU-hours."]}}